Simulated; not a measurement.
{"formula": "LaBiCu2O2Te2", "space_group": "P4mm", "property": "piezoelectric response", "method": {"name": "r²SCAN, from the Berry phases and stresses of strained cells, the Born charges and the vibrations at Γ, at 0 K", "program": "dft", "known_error": "In our tests of r²SCAN on three crystals like wurtzite, d₃₃ was 2 to 20% from the measured one, and a soft crystal's coefficients, or those whose electrons' and atoms' parts largely cancel, can be much further off."}, "notes": ["The coefficients are the independent ones of one domain, in Voigt's notation, with x along a and y in the plane of a and b. e is for a held strain, and d for a free crystal. Both change sign in the inverted crystal.", "The values leave out spin–orbit coupling.", "The remaining notes are on the crystal's structure and ground state.", "r²SCAN puts Cu's and Ag's filled d levels too high, so such a compound's gap is typically 0.6 to 1.1 eV too narrow, and can close.", "With spin–orbit coupling a gap in r²SCAN is usually too narrow, so it needn't be nearer the real one than the gap without."], "caution": "Some of these results are doubtful; see the notes after them.", "structure": {"cell": {"a": 4.113, "c": 9.483}, "sites": [["La", "1a", 0, 0, 0], ["Bi", "1b", 0.5, 0.5, 0.2513], ["Cu", "2c", 0.5, 0, 0.6305], ["O", "2c", 0.5, 0, 0.1307], ["Te", "1a", 0, 0, 0.4556], ["Te", "1b", 0.5, 0.5, 0.8058]], "relaxed_in": "r²SCAN", "starting_structure": "a calculated one from the Open Quantum Materials Database"}, "values": {"largest_longitudinal_e_C_per_m2": null, "largest_longitudinal_d_pC_per_N": null, "largest_shear_d_pC_per_N": null, "size_of_hydrostatic_d_pC_per_N": null, "largest_longitudinal_g_mV_m_per_N": null, "largest_thickness_coupling_k2_percent": null, "largest_shear_thickness_coupling_k2_percent": null, "largest_clamped_film_e31f_C_per_m2": null, "largest_harvesting_figure_GPa": null, "e_C_per_m2": null, "d_pC_per_N": null}, "ground_state": {"method": "r²SCAN", "program": "dft", "energy_above_hull_meV_per_atom": 60, "magnetic_order": "none"}, "notes_on_the_results": {"notes": ["No reliable coefficients were found. With the atoms free, the lowest eigenvalue of the elastic constants, which counts a shear's constant twice, is −214.5 GPa, and still −114.0 GPa with the vibrations and strains stiffened by their likely error, so in this method the structure is mechanically unstable. The lowest eigenvalue belongs to the strain ε₄, with x along a and y in the plane of a and b. What the strained cells gave in r²SCAN follows. Those numbers are for a cell that is held in this shape, and don't count as results. Elastic constants, with the atoms free and no field: C₁₁ = 141, C₁₂ = 43.6, C₁₃ = 50.3, C₃₃ = 89.8, C₄₄ = −107 and C₆₆ = 30.4 GPa. Piezoelectric stress coefficients, with x along a and y in the plane of a and b: e₁₅ = −27.49, e₃₁ = 0.17 and e₃₃ = 0.15 C/m².", "The lowest vibration at Γ, at 12 cm⁻¹, is too near zero to tell whether the crystal would distort."]}, "run_times": {"this_property": ["r²SCAN DFPT Γ-point phonons, permittivity and Born charges with their ground state (8 atoms, 256 k-points, 2,904-point k-mesh for the density and further k-points of its own for the field's response): 2.4 min on 16 vCPUs (Intel Xeon).", "r²SCAN DFPT Γ-point phonons with their ground state (8 atoms, 968 k-points): 2.1 min on 16 vCPUs (Intel Xeon).", "r²SCAN single point with Berry-phase polarisation, 3 runs (8 atoms, 605 k-points): 13 to 23 s each on 4 vCPUs (AMD EPYC), summing to 58 s.", "r²SCAN single point with Berry-phase polarisation, 2 runs (8 atoms, 605 k-points): 16 to 24 s each on 16 vCPUs.", "Together these used 86 vCPU-minutes."]}}